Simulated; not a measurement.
{"formula": "Ta2N3", "space_group": "Pnma", "property": "surface energy and work function", "of": {"face": "(1 0 1)", "termination": "N, with N at 0.34 Å and N at 0.88 Å beneath it as cut"}, "method": {"name": "r²SCAN on a slab", "program": "dft", "known_error": "In our r²SCAN tests, work functions were 0.2 eV too low on average and up to 0.7 (37 faces of 16 crystals), and five elements' mean surface energies within 21% of measurement; compounds' are untested."}, "notes": ["The surface stress is rough: in our test on one face of a metal, it went from 0.8 to 1.9 N/m with the mesh and the thickness.", "The cut breaks 29.0 Ta–N (2.18 to 2.59 Å) and 5.8 Ta–Ta (2.95 Å) bonds per nm², for the two new faces together.", "The slab is bare and stoichiometric. A learned potential (PET-OMat) chose its cut and starting positions, from which r²SCAN relaxed it. A reconstruction may have been missed, and no other thickness was tried.", "The values leave out spin–orbit coupling."], "values": {"surface_energy_J_per_m2": 1.85, "work_function_eV": 5.18, "tensile_surface_stress_averaged_over_directions_N_per_m": -0.6, "outer_atoms_move_out_from_slab_middle_A": {"N": -0.2}}, "structure": {"cell": {"a": 8.19, "b": 2.981, "c": 8.148}, "sites": [["Ta", "4c", 0.021, 0.25, 0.1869], ["Ta", "4c", 0.1939, 0.25, 0.5051], ["N", "4c", 0.121, 0.25, 0.9515], ["N", "4c", 0.2803, 0.25, 0.1998], ["N", "4c", 0.4535, 0.25, 0.8747]], "relaxed_in": "r²SCAN", "starting_structure": "a calculated one from the Materials Cloud three-dimensional crystals database, as copied in the data set Massive Atomic Diversity", "slab": {"atoms": 40, "thickness_A": 11.6, "surface_cell": {"a": 2.98, "b": 11.55, "gamma": 90.0}}}, "ground_state": {"method": "r²SCAN", "program": "dft", "energy_above_hull_meV_per_atom": 55, "magnetic_order": "none"}, "run_times": {"this_property": ["The learned potential PET-OMat, first guess at the structure, which DFT may not use (20 atoms): 12 s on 4 vCPUs (AMD EPYC).", "The learned potential PET-OMat, screening and relaxations of candidate slabs, 4 runs: from 72 s (at most 200 atoms, 1 face) to 5.7 min (at most 112 atoms, 12 faces) on 16 vCPUs, summing to 9.5 min.", "r²SCAN relaxation in a fixed cell, 3 runs (40 atoms, cell with vacuum): from 6.0 min (52 k-points, 9 steps) to 17 min (65 k-points, 24 steps) on 16 vCPUs (Intel Xeon), summing to 31 min.", "r²SCAN single point, 6 runs: from 19 s (20 atoms, 1,064 k-points) to 77 s (40 atoms, 133 k-points, cell with vacuum) on 16 vCPUs, summing to 4.9 min.", "Together these used 12 vCPU-hours.", "These runs were for 3 cuts of its faces together."]}}